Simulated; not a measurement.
{"formula": "Zn2SnSiAs4", "space_group": "I-4", "property": "Seebeck coefficient against doping and temperature", "of": {"carriers": "electrons"}, "method": {"name": "Boltzmann equation at a constant relaxation time, on HSE06's bands with spin–orbit coupling, as our own script fitted them to its levels and r²SCAN's", "program": "The DFT code and BoltzTraP2 26.3.1", "known_error": "In our tests on 16 doped crystals with gaps under 1 eV in r²SCAN, it missed 66 measured coefficients by 20 μV/K in the median, and nine in ten by under 70."}, "notes": ["BoltzTraP2 interpolated the bands from 277 k-points that symmetry leaves distinct, and misses further points near the edges by about 1 meV.", "Each mass is that of one parabolic band with as many electrons and the same conductivity or Seebeck coefficient.", "The values without an axis are for grains of all orientations side by side.", "While one sign of carrier conducts, the coefficient depends on how the relaxation time changes with energy, and not on its length. The second set of values has scattering in proportion to the density of states, which in doped crystals missed measurements by more, nearly always falling short, and sometimes had the wrong sign.", "Doping only moves the Fermi level in the static crystal's bands, which is crude at 10²¹ per cm³. Phonon drag and polarons are left out, and whether the crystal can be so doped or so heated isn't calculated."], "caution": "Some of these results are doubtful; see the notes after them.", "structure": {"cell": {"a": 5.733, "c": 11.356}, "sites": [["Zn", "2a", 0, 0, 0], ["Zn", "2c", 0, 0.5, 0.25], ["Sn", "2b", 0, 0, 0.5], ["Si", "2d", 0, 0.5, 0.75], ["As", "8g", 0.2297, 0.2454, 0.8672]], "relaxed_in": "r²SCAN", "starting_structure": "a calculated one from the Open Quantum Materials Database"}, "values": {"net_doping_per_cm3": [1e+18, 1e+19, 1e+20, 1e+21], "seebeck_coefficient_microvolt_per_K": {"300 K": [-204, -114, -67, null], "600 K": [-379, -227, -136, null], "900 K": [-518, -336, -202, -109]}, "seebeck_coefficient_with_scattering_by_density_of_states_microvolt_per_K": {"300 K": [-131, 10, 9, null], "600 K": [-234, -64, 6, null], "900 K": [-329, -143, -18, -5]}, "seebeck_coefficient_by_axis_microvolt_per_K": {"a": {"300 K": [-205, -112, -68, null], "600 K": [-378, -227, -137, null], "900 K": [-518, -336, -202, -109]}, "c": {"300 K": [-204, -117, -67, null], "600 K": [-381, -229, -135, null], "900 K": [-519, -337, -201, -110]}}, "conductivity_over_relaxation_time_1e18_per_ohm_m_s": {"300 K": [0.29, 2.2, 13, null], "600 K": [0.2, 1.7, 12, null], "900 K": [0.14, 1.3, 10, 69]}, "conductivity_over_relaxation_time_by_axis_1e18_per_ohm_m_s": {"a": {"300 K": [0.32, 2.4, 14, null], "600 K": [0.22, 1.9, 13, null], "900 K": [0.15, 1.4, 11, 76]}, "c": {"300 K": [0.23, 1.7, 10, null], "600 K": [0.16, 1.4, 9.3, null], "900 K": [0.11, 1.0, 8.2, 55]}}, "undoped_seebeck_coefficient_microvolt_per_K": {"900 K": -382}, "undoped_seebeck_coefficient_with_scattering_by_density_of_states_microvolt_per_K": {"900 K": -700}, "undoped_seebeck_coefficient_by_axis_microvolt_per_K": {"a": {"900 K": -423}, "c": {"900 K": -280}}, "undoped_conductivity_over_relaxation_time_1e18_per_ohm_m_s": {"900 K": 0.0013}, "undoped_conductivity_over_relaxation_time_by_axis_1e18_per_ohm_m_s": {"a": {"900 K": 0.0014}, "c": {"900 K": 0.0011}}, "undoped_carriers_of_each_sign_per_cm3": {"900 K": 6900000000000000.0}, "fermi_level_above_the_conduction_band_bottom_eV": {"300 K": [0.02, 0.13, 0.28, null], "600 K": [-0.06, 0.08, 0.25, null], "900 K": [-0.2, -0.01, 0.2, 0.49]}, "conductivity_mass_in_electron_masses": {"300 K": [0.098, 0.13, 0.22, null], "600 K": [0.14, 0.16, 0.24, null], "900 K": [0.2, 0.22, 0.27, 0.41]}, "seebeck_mass_in_electron_masses": {"300 K": [0.1, 0.19, 0.5, null], "600 K": [0.2, 0.28, 0.57, null], "900 K": [0.4, 0.45, 0.7, 1.3]}, "highest_power_factor_over_relaxation_time_1e10_W_per_m_K2_s": {"300 K": 12, "600 K": 44, "900 K": 83}, "doping_at_that_power_factor_per_cm3": {"300 K": 8e+20, "600 K": 9e+20, "900 K": 1e+21}, "seebeck_coefficient_at_that_power_factor_microvolt_per_K": {"300 K": -45, "600 K": -83, "900 K": -109}, "with_a_coefficient_of_at_least_100_microvolt_per_K": {"highest_power_factor_over_relaxation_time_1e10_W_per_m_K2_s": {"300 K": 3.7, "600 K": 35}, "doping_at_that_power_factor_per_cm3": {"300 K": 2e+19, "600 K": 4e+20}, "seebeck_coefficient_at_that_power_factor_microvolt_per_K": {"300 K": -100, "600 K": -100}}, "gap_of_these_bands_eV": 1.31}, "ground_state": {"method": "r²SCAN", "program": "dft", "energy_above_hull_meV_per_atom": 7, "magnetic_order": "none"}, "notes_on_the_results": {"notes": ["The bands are r²SCAN's, corrected by a fit to HSE06's own levels at 51 k-points. Near the edges the fit misses a point that is left out of it by about 2 meV, on average.", "The bands have a gap of 1.31 eV, against a gap of 0.88 eV in r²SCAN with spin–orbit coupling.", "Within 0.3 eV of their bottom, the conduction bands have minima at Γ (one valley), at the zone-boundary point k = (0.5, 0.5, 0) (2 valleys, 0.14 eV higher) and at the zone-boundary point k = (0, 0, 1) (one valley, 0.25 eV higher). Here k is in the reciprocal axes of the conventional cell. Valleys with a barrier of under 15 meV between them count as one.", "The undoped values hang on the gap, and the coefficient above all on the assumption that electrons and holes have the same relaxation time. At 900 K they hold only for a perfect crystal, since a real one's defects can outnumber so few carriers. At 300 and 600 K the gap is too wide for the sums to give them.", "A null Seebeck coefficient at one doping is where the Fermi level would lie over 0.5 eV beyond the gap, which wasn't calculated.", "The highest power factor is sought among the dopings of 10¹⁷ to 10²¹ per cm³ that give the coefficient the carriers' own sign, and leave the Fermi level within 0.5 eV of the gap. At 300, 600 and 900 K it is still rising at one of those limits. At 300 and 600 K its coefficient is under 100 μV/K in size, so the carriers' own conduction of heat would leave a poor thermoelectric.", "The remaining notes are on the crystal's structure and ground state.", "At its size, the gap in r²SCAN is typically 20 to 40% too narrow, by our tests, and can be under half the real one."]}, "run_times": {"this_property": ["r²SCAN+SOC single point with band energies, 9 runs (8 atoms, 5×5×5 k-mesh): from 11 s (bands at 2 k-points) to 29 s (bands at 76 k-points) on 16 vCPUs (AMD EPYC), summing to 3.0 min.", "Gaussian-process model of a hybrid's correction to the bands, 3 runs: 1 to 2 s each on 4 vCPUs (AMD EPYC), summing to 4 s.", "HSE06+SOC single point with band energies, 2 runs (8 atoms, 16 k-points, light settings): 3.5 min (bands at 20 k-points) and 5.3 min (bands at 26 k-points) on 16 vCPUs (AMD EPYC).", "BoltzTraP2, band interpolation and Boltzmann transport (8 atoms, 14 bands, 277 irreducible k-points): 13 s on 4 vCPUs (AMD EPYC).", "BoltzTraP2, band interpolation and search for valleys (8 atoms, 14 bands, 277 irreducible k-points): 11 s on 4 vCPUs (AMD EPYC).", "Together these used 3.2 vCPU-hours."]}}